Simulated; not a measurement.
{"reaction": "Hf(MeCp)2Me(OMe) → Hf(MeCp)2HMe + HCHO", "what": "β-Hydride elimination from OMe in methoxo(methyl)bis(methylcyclopentadienyl)hafnium, in the gas", "ligands": {"MeCp": "methylcyclopentadienyl", "Me": "methyl", "OMe": "methoxo"}, "about": "Each species is calculated as one uncharged molecule in vacuum, in its lowest form found, whatever its form in a real solid, liquid or vapour. Molecules are chosen to fill series, and some have never been made.", "method": {"program": "The DFT code, in Gaussian basis sets, with all electrons and scalar relativity (X2C).", "structures": "Shapes, conformers and spins were searched with the learned potential OrbMol-v2. The lowest few of each spin were then relaxed in PBE0-D3(BJ), which also gave the harmonic vibrations. That used x2c-TZVPPall on C and H, and the energies' basis on other atoms.", "energies": "Single points on those structures, each with a search for lower electronic states, in x2c-TZVPPall (quadruple zeta from K on) with added diffuse functions, and with no counterpoise correction. Open shells are unrestricted, and so is a singlet where that lowers it. Each species has the spin that is lowest in ωB97M-V, which is the main method. ωB97M(2) is a double hybrid.", "CCSD(T)": "On restricted Hartree–Fock orbitals, in x2c-TZVPPall, plus MP2's change on going to x2c-QZVPPall with added diffuse functions. Hf to Hg instead have cc-pwCVTZ-PP and cc-pwCVQZ-PP, with core potentials. The valence is correlated, with any shells just under it, and the rest is frozen. It isn't extrapolated to a complete basis.", "thermal_terms": "An ideal gas at 1 bar, of rigid rotors with PBE0-D3(BJ)'s unscaled harmonic vibrations. The entropy of modes under about 100 cm⁻¹ is damped by Grimme's formula. Only one conformer counts, so entropies and free energies of floppy molecules are rough. All the methods share these terms, and the spin–orbit shift.", "charges_and_bond_orders": "Intrinsic charges and spin populations come from the DFT code's own form of intrinsic atomic orbitals, and bond orders are Wiberg–Mayer indices in similar orbitals.", "spin_orbit_coupling": "Its shift is that of self-consistent two-component PBE0, in a triple-zeta basis with spin–orbit core potentials on heavy atoms. A light degenerate radical has its first-order lowering instead, and a free F, Cl or Br atom has its hydride's shift plus that lowering (an atom's from the DFT code's built-in PBE atom)."}, "check_against_measurements": "This kind of step is unchecked, as the check had no such case. On 16 measured enthalpies of reductive elimination (of H2, CH4, SiH4 or a halogen, mostly from groups 13 and 14), ωB97M-V is off by a mean of 11 kJ/mol (3.7%), and passes the marks that were set beforehand.", "check_of_the_search": "Of 139 random reactions that were searched again, with 2.5 times the effort and other random starts, 0 of 263 species and 2 of 32 saddles came out over 4 kJ/mol lower. The largest fall in a barrier was 41 kJ/mol (13%). The reaction enthalpies moved by a mean of 0.1 kJ/mol (0.04%). That leaves out 1 whose repeat hadn't ended.", "products_less_reactants": {"enthalpy_at_298_K_kJ_per_mol": {"ωB97M-V": 232.1, "PBE0-D3(BJ)": 238.2, "r²SCAN-D4": 243.0, "ωB97M(2)": 232.9, "CCSD(T)": 240.0}, "agreement": "The 5 values agree on its sign. They span 11 kJ/mol, or 5% of ωB97M-V's.", "its_parts_kJ_per_mol": {"ωB97M-V electronic energy": 253.7, "spin–orbit shift": -0.3, "PBE0-D3(BJ) zero-point energy": -22.8, "heating to 298 K": 1.5}, "PBE0-D3(BJ)_entropy_at_298_K_J_per_mol_K": 159, "ωB97M-V_Gibbs_energy_at_1_bar_kJ_per_mol": {"298 K": 185, "500 K": 151, "700 K": 117}, "D3(BJ)_dispersion's_part_of_PBE0's_value_kJ_per_mol": 13.1}, "barrier": {"path": "One step, in the reactant's spin, in which a hydrogen moves from the ligand's β carbon to the centre, through a four-membered ring. No other mechanism was searched, and one may be faster.", "search": "It's the lowest found in 32 tries with the learned potential OrbMol-v2, refined in PBE0-D3(BJ). It was followed downhill to both sides in PBE0-D3(BJ) too.", "check_against_measurements": "This reaction counts as unchecked, as the check had too few cases like it. A check on 9 measured activation energies (of β-hydride elimination from alkyls of B, Al and Ga, and of the decay of SiH4, Si2H6 and GeH4) missed its marks, as only 5 gave a saddle in PBE0. With ωB97M-V added for such saddles, 9 of the same cases give one, and ωB97M-V is off by a mean of 10 kJ/mol (6.3%), and most on Si2H6, whose saddle lies under its products. Its changes between like molecules are 83% off, and too few are clear for a verdict.", "from_the_separate_reactants_to_the_saddle_without_tunnelling": {"enthalpy_at_298_K_kJ_per_mol": {"ωB97M-V": 235.3, "PBE0-D3(BJ)": 233.4, "r²SCAN-D4": 232.7, "ωB97M(2)": 236.8, "CCSD(T)": 245.4}, "agreement": "The 5 values agree on its sign. They span 13 kJ/mol, or 5% of ωB97M-V's.", "its_parts_kJ_per_mol": {"ωB97M-V electronic energy": 251.6, "spin–orbit shift": -0.2, "PBE0-D3(BJ) zero-point energy": -13.5, "heating to 298 K": -2.6}, "PBE0-D3(BJ)_entropy_at_298_K_J_per_mol_K": -21, "ωB97M-V_Gibbs_energy_at_1_bar_kJ_per_mol": {"298 K": 242, "500 K": 244, "700 K": 246}, "D3(BJ)_dispersion's_part_of_PBE0's_value_kJ_per_mol": -4.9}, "saddle_in_PBE0-D3(BJ)": {"imaginary_wavenumber_cm⁻¹": 149, "breaking": [{"bond": "C–H", "length_Å": 1.782, "order": 0.24}, {"bond": "Hf–O", "length_Å": 3.1, "order": 0.11}], "forming": [{"bond": "Hf–H", "length_Å": 1.897, "order": 0.54}], "moving_hydrogen's_intrinsic_charge_e": -0.23, "centre's_intrinsic_charge_e": 1.25, "atoms_Å": "Hf 0.000 0.000 0.000; C 2.220 -0.819 -0.725; C 2.045 -1.306 0.598; C 2.880 -0.988 1.792; C 0.989 -2.241 0.549; C 0.519 -2.331 -0.776; C 1.288 -1.459 -1.569; H 2.967 -0.103 -1.034; H 2.289 -1.060 2.705; H 3.305 0.015 1.730; H 3.713 -1.691 1.869; H 0.599 -2.768 1.406; H -0.306 -2.938 -1.116; H 1.163 -1.284 -2.625; C -0.866 2.374 0.188; C 0.399 2.477 -0.428; C 0.686 3.038 -1.779; C 1.352 2.013 0.509; C 0.680 1.633 1.691; C -0.699 1.858 1.489; H -1.806 2.625 -0.278; H -0.172 2.933 -2.441; H 1.539 2.545 -2.248; H 0.923 4.103 -1.706; H 2.419 1.979 0.349; H 1.123 1.223 2.584; H -1.481 1.661 2.204; C -1.129 0.183 -1.936; H -1.459 -0.803 -2.276; H -0.534 0.612 -2.751; H -2.018 0.811 -1.828; C -1.412 -1.221 2.472; O -0.322 -0.917 2.943; H -1.628 -2.244 2.120; H -1.570 -0.743 0.763; H -2.309 -0.603 2.639"}}, "rates": {"method": "Transition-state theory for this one path, with no tunnelling or recrossing. It's capped where the step or its reverse would outrun the collisions of hard spheres 5 Å across. It's the forward rate alone, in the high-pressure limit, so a small molecule at a reactor's pressure can be far slower, and a surface far faster. The rates aren't checked against measurements, and an error of 10 kJ/mol changes one 8-fold at 300 °C. The methods share their entropies, whose error can be tenfold too, and isn't in the spread.", "200 °C": {"log10_of_the_rate_per_s": {"ωB97M-V": -13.9, "PBE0-D3(BJ)": -13.7, "r²SCAN-D4": -13.6, "ωB97M(2)": -14.1, "CCSD(T)": -15.0}, "spread_across_methods_in_powers_of_ten": 1.4, "in_ωB97M-V": {"set_by": "the saddle", "ΔH_kJ_per_mol": 235, "log10_of_the_prefactor_of_exp(−ΔH/RT)_per_s": 12.0}}, "300 °C": {"log10_of_the_rate_per_s": {"ωB97M-V": -9.3, "PBE0-D3(BJ)": -9.1, "r²SCAN-D4": -9.0, "ωB97M(2)": -9.4, "CCSD(T)": -10.2}, "spread_across_methods_in_powers_of_ten": 1.2, "in_ωB97M-V": {"set_by": "the saddle", "ΔH_kJ_per_mol": 235, "log10_of_the_prefactor_of_exp(−ΔH/RT)_per_s": 12.1}}, "400 °C": {"log10_of_the_rate_per_s": {"ωB97M-V": -5.9, "PBE0-D3(BJ)": -5.8, "r²SCAN-D4": -5.7, "ωB97M(2)": -6.1, "CCSD(T)": -6.7}, "spread_across_methods_in_powers_of_ten": 1.0, "in_ωB97M-V": {"set_by": "the saddle", "ΔH_kJ_per_mol": 234, "log10_of_the_prefactor_of_exp(−ΔH/RT)_per_s": 12.2}}}, "species": [{"species": "Hf(MeCp)2Me(OMe)", "name": "methoxo(methyl)bis(methylcyclopentadienyl)hafnium", "formula": "C14H20HfO", "spin": "singlet", "starts_relaxed": {"by the learned potential": 32, "by DFT, until clearly higher": 2}, "in_PBE0-D3(BJ)": {"bonds_to_the_centre": [{"ligand": "MeCp", "count": 1, "binds": "by 5 of its 5 possible donor atoms", "distances_Å": {"Hf–C": [2.508, 2.51, 2.52, 2.522, 2.525]}, "sum_of_those_bonds'_orders": 1.16, "ligand's_intrinsic_charge_e": -0.29}, {"ligand": "MeCp", "count": 1, "binds": "by 5 of its 5 possible donor atoms", "distances_Å": {"Hf–C": [2.5, 2.523, 2.529, 2.535, 2.554]}, "sum_of_those_bonds'_orders": 1.14, "ligand's_intrinsic_charge_e": -0.3}, {"ligand": "Me", "count": 1, "distances_Å": {"Hf–C": 2.26}, "bond_order": 0.82, "relaxed_force_constant_N_per_m": 170, "ligand's_intrinsic_charge_e": -0.39}, {"ligand": "OMe", "count": 1, "distances_Å": {"Hf–O": 1.934}, "bond_order": 0.99, "relaxed_force_constant_N_per_m": 313, "ligand's_intrinsic_charge_e": -0.36}], "angles_degrees": {"C–Hf–MeCp": [104, 105], "C–Hf–O": [97], "MeCp–Hf–MeCp": [130], "MeCp–Hf–O": [107, 109]}, "centre's_charge_e": {"intrinsic": 1.33, "Bader": 2.29}, "dipole_moment_D": 2.04, "highest_filled_level_eV": -6.29, "orbital_gap_eV": 6.01, "zero_point_energy_kJ_per_mol": 790.4, "entropy_at_298_K_J_per_mol_K": 582, "strongest_harmonic_infrared_bands_[cm⁻¹,km/mol]": [[811, 141], [822, 84], [1224, 367], [2979, 123], [3051, 102]], "atoms_Å": "Hf 0.000 0.000 0.000; C 2.431 -0.615 0.109; C 1.762 -1.563 0.911; C 1.928 -1.745 2.382; C 0.950 -2.336 0.046; C 1.121 -1.867 -1.270; C 2.034 -0.794 -1.234; H 3.131 0.123 0.471; H 0.998 -2.056 2.857; H 2.259 -0.822 2.861; H 2.678 -2.512 2.593; H 0.292 -3.135 0.352; H 0.623 -2.244 -2.148; H 2.366 -0.215 -2.081; C 0.967 2.083 0.989; C -0.403 2.140 1.335; C -0.972 2.070 2.710; C -1.127 2.266 0.137; C -0.213 2.337 -0.942; C 1.083 2.240 -0.415; H 1.783 1.994 1.690; H -0.298 1.550 3.392; H -1.924 1.540 2.711; H -1.139 3.074 3.108; H -2.204 2.282 0.055; H -0.473 2.430 -1.985; H 2.003 2.256 -0.978; C -1.355 -0.337 -1.777; H -1.679 -1.383 -1.809; H -0.898 -0.114 -2.747; H -2.256 0.278 -1.695; C -1.746 -1.641 2.180; O -1.209 -0.683 1.346; H -1.254 -2.616 2.062; H -2.812 -1.782 1.966; H -1.654 -1.343 3.232"}}, {"species": "Hf(MeCp)2HMe", "name": "hydrido(methyl)bis(methylcyclopentadienyl)hafnium", "formula": "C13H18Hf", "spin": "singlet", "starts_relaxed": {"by the learned potential": 32, "by DFT, until clearly higher": 2}, "in_PBE0-D3(BJ)": {"bonds_to_the_centre": [{"ligand": "MeCp", "count": 1, "binds": "by 5 of its 5 possible donor atoms", "distances_Å": {"Hf–C": [2.465, 2.474, 2.498, 2.516, 2.528]}, "sum_of_those_bonds'_orders": 1.24, "ligand's_intrinsic_charge_e": -0.25}, {"ligand": "MeCp", "count": 1, "binds": "by 5 of its 5 possible donor atoms", "distances_Å": {"Hf–C": [2.451, 2.479, 2.494, 2.512, 2.532]}, "sum_of_those_bonds'_orders": 1.25, "ligand's_intrinsic_charge_e": -0.24}, {"ligand": "H", "count": 1, "distances_Å": {"Hf–H": 1.841}, "bond_order": 0.81, "relaxed_force_constant_N_per_m": 160, "ligand's_intrinsic_charge_e": -0.28}, {"ligand": "Me", "count": 1, "distances_Å": {"Hf–C": 2.248}, "bond_order": 0.8, "relaxed_force_constant_N_per_m": 173, "ligand's_intrinsic_charge_e": -0.4}], "angles_degrees": {"C–Hf–H": [100], "C–Hf–MeCp": [107], "H–Hf–MeCp": [100, 102], "MeCp–Hf–MeCp": [135]}, "centre's_charge_e": {"intrinsic": 1.17, "Bader": 2.13}, "dipole_moment_D": 1.87, "highest_filled_level_eV": -6.74, "orbital_gap_eV": 5.8, "zero_point_energy_kJ_per_mol": 697.5, "entropy_at_298_K_J_per_mol_K": 523, "strongest_harmonic_infrared_bands_[cm⁻¹,km/mol]": [[544, 71], [817, 162], [825, 68], [1665, 202], [3048, 58]], "atoms_Å": "Hf 0.000 0.000 0.000; C 2.456 0.282 0.084; C 2.261 -0.820 -0.778; C 2.736 -2.215 -0.552; C 1.589 -0.336 -1.922; C 1.395 1.054 -1.785; C 1.927 1.439 -0.538; H 2.953 0.247 1.042; H 2.078 -2.940 -1.030; H 2.788 -2.452 0.512; H 3.738 -2.346 -0.968; H 1.264 -0.940 -2.756; H 0.908 1.701 -2.496; H 1.932 2.438 -0.131; C -1.264 1.520 1.549; C -1.962 0.288 1.575; C -3.359 0.062 1.111; C -1.096 -0.669 2.138; C 0.135 -0.043 2.447; C 0.017 1.322 2.097; H -1.654 2.447 1.158; H -3.600 0.712 0.269; H -3.511 -0.970 0.795; H -4.071 0.271 1.914; H -1.327 -1.713 2.281; H 0.991 -0.513 2.905; H 0.781 2.075 2.214; H -1.146 0.942 -1.091; C -0.635 -2.106 -0.464; H -0.155 -2.857 0.176; H -0.422 -2.387 -1.500; H -1.715 -2.217 -0.311"}}, {"species": "HCHO", "name": "formaldehyde", "formula": "CH2O", "smiles": "C=O", "spin": "singlet"}], "run_times": ["search over shapes, conformers and spins, with the learned potential OrbMol-v2, 3 runs (4 to 36 atoms): 12 to 341 s each on 4 vCPUs (AMD EPYC, Intel Xeon).", "PBE0-D3(BJ) relaxations and vibrations, in the DFT code, 2 runs (32 to 36 atoms): 455 to 785 s each on 16 vCPUs (AMD EPYC).", "single points in four functionals, with PBE0's charges and bond orders, in the DFT code, 3 runs (32 to 36 atoms): 203 to 248 s each on 16 vCPUs (AMD EPYC).", "PBE0-D3(BJ) relaxations and vibrations, in the DFT code (4 atoms): 8 s on 4 vCPUs (AMD EPYC).", "single points in four functionals, with PBE0's charges and bond orders, in the DFT code (4 atoms): 11 s on 4 vCPUs (AMD EPYC).", "PBE0 single points without and with spin–orbit coupling, in the DFT code, 3 runs (32 to 36 atoms): 19 to 24 s each on 16 vCPUs (AMD EPYC).", "CCSD(T) in a triple-zeta basis, and MP2 in a quadruple-zeta one, in the DFT code, 3 runs (32 to 36 atoms): 107 to 157 s each on one H200.", "PBE0 single points without and with spin–orbit coupling, in the DFT code (4 atoms): 3 s on 4 vCPUs (AMD EPYC).", "CCSD(T) in a triple-zeta basis, and MP2 in a quadruple-zeta one, in the DFT code (4 atoms): 4 s on 4 vCPUs (AMD EPYC).", "search for the saddle point, with the learned potential OrbMol-v2 (36 atoms): 1,476 s on 4 vCPUs (AMD EPYC).", "PBE0-D3(BJ) saddle search and vibrations, in the DFT code (36 atoms): 1,135 s on 16 vCPUs (AMD EPYC)."]}